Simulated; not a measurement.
{"formula": "Rb2NbO3F", "space_group": "I4mm", "property": "refractive index and optical absorption", "method": {"name": "r²SCAN by independent particles, moved to HSE06's gap, without excitons, local fields, phonons or spin–orbit coupling", "program": "dft", "known_error": "In our tests on 54 crystals with direct gaps over 1.2 eV, it missed the refractive index measured below the gap by 3% on average, while Abbe numbers were about a quarter too high, and absorption near the edge was often only half the measured."}, "notes": ["The onsets share the error of HSE06's gap. In our tests on 25 oxides of early transition metals to which it gave 2 to 4 eV, HSE06 missed the measured gap, mostly an edge of absorption, by 0.4 eV on average, and was usually too wide.", "The remaining notes are on the crystal's structure and ground state.", "The gap in r²SCAN is typically 20 to 30% too narrow, by our tests."], "values": {"refractive_index_at_long_wavelengths": 1.87, "electronic_permittivity": 3.5, "refractive_index_at_589_nm": 1.92, "refractive_index_at_589_nm_by_polarisation": {"across c": 1.96, "along c": 1.84}, "birefringence_at_long_wavelengths": 0.092, "birefringence_at_589_nm": 0.121, "abbe_number": 23, "onset_of_direct_absorption_at_1_per_μm_eV": 3.88, "onset_above_band_gap_eV": 0.9, "onset_of_direct_absorption_at_10_per_μm_eV": 4.7, "direct_absorption_at_589_nm_per_μm": 0, "efficiency_of_an_ideal_solar_cell_0.5_μm_thick_by_direct_absorption_percent": 0.1}, "structure": {"cell": {"a": 3.998, "c": 14.522}, "sites": [["Rb", "2a", 0, 0, 0], ["Rb", "2a", 0, 0, 0.3095], ["Nb", "2a", 0, 0, 0.6485], ["O", "2a", 0, 0, 0.5237], ["O", "4b", 0, 0.5, 0.1634], ["F", "2a", 0, 0, 0.8042]], "relaxed_in": "r²SCAN", "starting_structure": "a calculated one, made by putting other elements into a structure from the Materials Project or the Crystallography Open Database and relaxing it with the learned potential PET-OMat"}, "ground_state": {"method": "r²SCAN", "program": "dft", "energy_above_hull_meV_per_atom": 0, "magnetic_order": "none"}, "notes_on_the_results": {"notes": ["Every transition is moved up by 0.94 eV, which makes the least direct gap 3.88 eV, as in HSE06. The band gap in HSE06 is 2.98 eV, and without phonons nothing is absorbed between the two.", "The transition across r²SCAN's least direct gap, at Γ, is allowed: its Kane energy 2|p|²/m is 3.94 eV, as a mean over polarisations (5.9 across c and 0.00 along c). That is summed over the 2 transitions within about 0.03 eV of the lowest.", "Some polarisation reaches 1 per μm at 3.88 eV, and at 5.68 eV all of them do, a spread of 1.80 eV. By axis, it is first reached at 3.88 eV across c and 5.68 eV along c.", "Up to 11 eV, the mean ε₂, smoothed by 0.1 eV, has peaks of 8.0 at 6.3 eV, 2.2 at 7.4 eV and 2.8 at 9.7 eV.", "Sunlight (AM1.5G) offers 2.0 mA/cm² above the band gap of 2.98 eV, of which a film 500 nm thick on a mirror, with no reflection at its front, absorbs 0.0 by direct transitions. With only the radiative loss of a perfect absorber with that gap, a film's efficiency would be 0.1%. With so indirect a gap a real film also absorbs with a phonon's help, as silicon does, and could be far more efficient."]}, "run_times": {"this_property": ["HSE06 single point with band energies (7 atoms, 72 k-points, bands at 1 k-point): 11 s on 16 vCPUs (Intel Xeon).", "r²SCAN single point with independent-particle optics (7 atoms, 147 k-points, 58 bands, k·p interpolation between the k-points): 22 s on 4 vCPUs (Intel Xeon).", "r²SCAN single point with independent-particle optics (7 atoms, 147 k-points, 1 k-point for the optics, 18 empty bands): 11 s on 4 vCPUs (Intel Xeon).", "Together these used 5.1 vCPU-minutes."]}}